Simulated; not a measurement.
{"formula": "LaCuZn3", "space_group": "P6_3/mmc", "property": "orbital make-up of the electronic states", "method": {"name": "r²SCAN, with Löwdin's projections of the states", "program": "our DFT code", "known_error": "In our tests on 61 crystals, our DFT code and VASP agreed within 0.05 eV on a centre and 1 point on a share nine times in ten, but another choice of orbitals often changes a share by 10 to 60% of itself, and typically moves a centre by 0.1 eV, or by 0.3 for an early metal's d and 0.7 for a metal's p."}, "notes": ["Our DFT code projects the states on free atoms' orbitals, made orthogonal by Löwdin's method, and our own script averages over energy, so counts and shares are approximate.", "A shell's centre is the mean energy of the middle 80% of its filled states, over all its element's atoms, and its marks are the means around their 10% and 90% points. Its count includes its share of the bonds, so a formally empty shell has one too.", "In our tests against measurement (in arXiv:1505.05245 and arXiv:2007.11150), r²SCAN put the d states of Zn and Cd 1.6 to 3.2 eV too high.", "Energies are from the Fermi level, and states are counted down to −12 eV, or −17 for La 5d and Zn 3d. A shell may have gaps between its marks, so its centre is a mean and needn't be a level. Weight in a distant band can pull a mark far out, and the centre too.", "Densities of states are of both spins, and are converged to about 5%, except beside narrow peaks and in dips. Those at the Fermi level are averaged over about 0.1 eV, so beside a steep edge they take in its tail.", "The d shell of La is wide enough to take in part of the neighbours' states, so its weight in the filled states and at the Fermi level can be too high.", "The f shell of La is empty in the free atom, so its count is mixed in from other states, and its weight in the filled states and at the Fermi level depends much on the projection."], "caution": "Some of these results are doubtful; see the notes after them.", "structure": {"cell": {"a": 6.348, "c": 5.34}, "sites": [["La", "2c", "1/3", "2/3", 0.25], ["Cu", "2a", 0, 0, 0], ["Zn", "6h", 0.8113, 0.6226, 0.25]], "relaxed_in": "r²SCAN", "starting_structure": "a calculated one from the Alexandria database"}, "values": {"filled_shells": {"La 5d": {"electrons_per_atom": 3.3, "centre_eV": -1.9, "lower_mark_eV": -5.7, "upper_mark_eV": -0.3}, "La 4f": {"electrons_per_atom": 0.2, "centre_eV": -1.56, "lower_mark_eV": -5.7, "upper_mark_eV": -0.2}, "Cu 3d": {"electrons_per_atom": 9.8, "centre_eV": -3.21, "lower_mark_eV": -4.1, "upper_mark_eV": -2.4}, "Zn 3d": {"electrons_per_atom": 10.0, "centre_eV": -7.32, "lower_mark_eV": -7.6, "upper_mark_eV": -7.0}}, "states_at_the_fermi_level_per_eV_per_atom": 0.47, "mean_states_per_eV_per_atom_in_ranges_from_the_fermi_level": {"−1.5 to 0 eV": 0.51, "−0.3 to 0 eV": 0.5, "0 to 0.3 eV": 0.41, "0 to 1.5 eV": 0.4}, "shares_at_the_fermi_level_percent": {"La 5d": 47, "La 4f": 4, "Cu 3d": 4, "Zn 3d": 1, "the rest": 44}, "states_at_the_fermi_level_per_eV_per_atom_of_its_element": {"La 5d": 1.12, "La 4f": 0.095, "Cu 3d": 0.093, "Zn 3d": 0.009}}, "ground_state": {"method": "r²SCAN", "program": "our DFT code", "energy_above_hull_meV_per_atom": 85, "magnetic_order": "none"}, "notes_on_the_results": {"notes": ["Within 1.5 eV of the Fermi level the density of states, per eV and atom and averaged over about 0.1 eV, is highest (0.65) at −0.45 eV. Within 1.5 eV of the Fermi level it is lowest (0.28) at the lower end of that range.", "The rest of the states lies in shells that aren't named, such as most elements' outer s, or in no orbital, as between the atoms. At the Fermi level it is so large that the named shells are a poor description. Most metals' empty p shells aren't projected on, so their neighbours' counts and shares take in part of that weight.", "The remaining notes are on the crystal's structure and ground state.", "Another structure of this formula, one from Alexandria in space group Cmcm, lies 45 meV per atom below the crystal."]}, "run_times": {"this_property": ["Our DFT code, r²SCAN single point with density of states (10 atoms, 7×7×7 k-mesh, 12×12×12 k-mesh for the density of states): 19 s on 16 vCPUs (Intel Xeon)."]}}